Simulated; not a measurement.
{"reaction": "GeBr2 → GeBr + Br", "what": "Loss of Br from germanium dibromide as a radical, in the gas", "about": "Each species is calculated as one uncharged molecule in vacuum, in its lowest form found, whatever its form in a real solid, liquid or vapour. Molecules are chosen to fill series, and some have never been made.", "series": ["Loss of Br from MBr2 as a radical, in the gas", "Loss of X from GeX2 as a radical, in the gas", "Loss of Br from GeBrₙ as a radical, in the gas"], "method": {"program": "The DFT code, in Gaussian basis sets, with all electrons and scalar relativity (X2C).", "structures": "Shapes, conformers and spins were searched with the learned potential OrbMol-v2. The lowest few of each spin were then relaxed in PBE0-D3(BJ), which also gave the harmonic vibrations. That used x2c-TZVPPall on C and H, and the energies' basis on other atoms.", "energies": "Single points on those structures, each with a search for lower electronic states, in x2c-TZVPPall (quadruple zeta from K on) with added diffuse functions, and with no counterpoise correction. Open shells are unrestricted, and so is a singlet where that lowers it. Each species has the spin that is lowest in ωB97M-V, which is the main method. ωB97M(2) is a double hybrid.", "CCSD(T)": "On restricted Hartree–Fock orbitals, in x2c-TZVPPall, plus MP2's change on going to x2c-QZVPPall with added diffuse functions. Hf to Hg instead have cc-pwCVTZ-PP and cc-pwCVQZ-PP, with core potentials. The valence is correlated, with any shells just under it, and the rest is frozen. It isn't extrapolated to a complete basis.", "thermal_terms": "An ideal gas at 1 bar, of rigid rotors with PBE0-D3(BJ)'s unscaled harmonic vibrations. The entropy of modes under about 100 cm⁻¹ is damped by Grimme's formula. Only one conformer counts, so entropies and free energies of floppy molecules are rough. All the methods share these terms, and the spin–orbit shift.", "charges_and_bond_orders": "Intrinsic charges and spin populations come from the DFT code's own form of intrinsic atomic orbitals, and bond orders are Wiberg–Mayer indices in similar orbitals.", "spin_orbit_coupling": "Only degenerate radicals' first-order lowering is counted, from their PBE0 orbitals, or for a free atom from the DFT code's built-in PBE atom."}, "check_against_measurements": "On 36 measured main-group bond enthalpies (nearly all to H, halogens or alkyls, and none of them to Ga or In), ωB97M-V is off by a mean of 10 kJ/mol (3.1%), and passes the marks that were set beforehand. Its changes between like molecules are 18% off, and 40 of the 40 clear ones have the right sign. The other methods' mean errors are PBE0-D3(BJ) 4.7% on 39, r²SCAN-D4 5.4% on 39, ωB97M(2) 3.3%, CCSD(T) 3.3% on 38. Cases that the two ωB97M functionals were probably fitted to don't count for those.", "check_of_the_search": "Of 139 random reactions that were searched again, with 2.5 times the effort and other random starts, 0 of 263 species and 2 of 32 saddles came out over 4 kJ/mol lower. The largest fall in a barrier was 41 kJ/mol (13%). The reaction enthalpies moved by a mean of 0.1 kJ/mol (0.04%). That leaves out 1 whose repeat hadn't ended.", "products_less_reactants": {"enthalpy_at_298_K_kJ_per_mol": {"ωB97M-V": 321.2, "PBE0-D3(BJ)": 334.6, "r²SCAN-D4": 339.1, "ωB97M(2)": 332.6, "CCSD(T)": 327.3}, "agreement": "The 5 values agree on its sign. They span 18 kJ/mol, or 6% of ωB97M-V's.", "its_parts_kJ_per_mol": {"ωB97M-V electronic energy": 343.9, "spin–orbit shift": -22.3, "PBE0-D3(BJ) zero-point energy": -2.3, "heating to 298 K": 1.9}, "PBE0-D3(BJ)_entropy_at_298_K_J_per_mol_K": 114, "ωB97M-V_Gibbs_energy_at_1_bar_kJ_per_mol": {"298 K": 287, "500 K": 263, "700 K": 239}, "D3(BJ)_dispersion's_part_of_PBE0's_value_kJ_per_mol": 5.8}, "the_broken_bond_in_PBE0-D3(BJ)": {"ligand": "Br", "distances_Å": {"Ge–Br": 2.337}, "bond_order": 1.11, "relaxed_force_constant_N_per_m": 178, "ligand's_intrinsic_charge_e": -0.24, "ligand's_Bader_charge_e": -0.49, "electronic_energy_to_part_the_unrelaxed_fragments_kJ_per_mol": 357, "their_relaxation_afterwards_kJ_per_mol": {"the rest": 0, "the ligand": 0}}, "ceilings_on_the_rate": {"method": "A rough ceiling, as no path was searched: the equilibrium constant, times the rate at which the two products would rejoin if every collision of hard spheres 5 Å across did so, and at most kT/h. A barrier to rejoining, a change of spin or the need to line up makes the real rate lower, perhaps by powers of ten. It's the forward rate alone, in the high-pressure limit, so a small molecule at a reactor's pressure can be far slower, and a surface far faster. The rates aren't checked against measurements, and an error of 10 kJ/mol changes one 8-fold at 300 °C. The methods share their entropies, whose error can be tenfold too, and isn't in the spread.", "200 °C": {"log10_of_the_rate_per_s": {"ωB97M-V": -19.7, "PBE0-D3(BJ)": -21.2, "r²SCAN-D4": -21.7, "ωB97M(2)": -21.0, "CCSD(T)": -20.4}, "spread_across_methods_in_powers_of_ten": 2.0, "in_ωB97M-V": {"set_by": "the products' parting", "ΔH_kJ_per_mol": 322, "log10_of_the_prefactor_of_exp(−ΔH/RT)_per_s": 15.8}}, "300 °C": {"log10_of_the_rate_per_s": {"ωB97M-V": -13.5, "PBE0-D3(BJ)": -14.7, "r²SCAN-D4": -15.2, "ωB97M(2)": -14.6, "CCSD(T)": -14.1}, "spread_across_methods_in_powers_of_ten": 1.6, "in_ωB97M-V": {"set_by": "the products' parting", "ΔH_kJ_per_mol": 322, "log10_of_the_prefactor_of_exp(−ΔH/RT)_per_s": 15.8}}, "400 °C": {"log10_of_the_rate_per_s": {"ωB97M-V": -9.2, "PBE0-D3(BJ)": -10.2, "r²SCAN-D4": -10.6, "ωB97M(2)": -10.1, "CCSD(T)": -9.7}, "spread_across_methods_in_powers_of_ten": 1.4, "in_ωB97M-V": {"set_by": "the products' parting", "ΔH_kJ_per_mol": 322, "log10_of_the_prefactor_of_exp(−ΔH/RT)_per_s": 15.8}}}, "species": [{"species": "GeBr2", "name": "germanium dibromide", "formula": "Br2Ge", "spin": "singlet", "spins_tried": ["singlet", "triplet"], "starts_relaxed": {"by the learned potential": 14, "by DFT, until clearly higher": 6}, "in_PBE0-D3(BJ)": {"bonds_to_the_centre": [{"ligand": "Br", "count": 2, "distances_Å": {"Ge–Br": 2.337}, "bond_order": 1.11, "relaxed_force_constant_N_per_m": 178, "ligand's_intrinsic_charge_e": -0.24}], "angles_degrees": {"Br–Ge–Br": [101]}, "centre's_charge_e": {"intrinsic": 0.48, "Bader": 0.99}, "dipole_moment_D": 1.88, "highest_filled_level_eV": -7.83, "orbital_gap_eV": 4.65, "zero_point_energy_kJ_per_mol": 4.0, "entropy_at_298_K_J_per_mol_K": 318, "strongest_harmonic_infrared_bands_[cm⁻¹,km/mol]": [[280, 81], [289, 24]], "atoms_Å": "Ge 0.000 0.000 0.000; Br -2.136 -0.863 0.393; Br 0.897 -1.627 -1.418"}}, {"species": "GeBr", "name": "germanium monobromide", "formula": "BrGe", "spin": "doublet", "⟨S²⟩_in_ωB97M-V": 0.753, "spins_tried": ["doublet", "quartet"], "starts_relaxed": {"by the learned potential": 18, "by DFT, until clearly higher": 2}, "in_PBE0-D3(BJ)": {"bonds_to_the_centre": [{"ligand": "Br", "count": 1, "distances_Å": {"Ge–Br": 2.321}, "bond_order": 1.23, "relaxed_force_constant_N_per_m": 193, "ligand's_intrinsic_charge_e": -0.22}], "centre's_charge_e": {"intrinsic": 0.22, "Bader": 0.5}, "centre's_intrinsic_spin_population": 0.96, "dipole_moment_D": 1.57, "highest_filled_level_eV": -5.19, "orbital_gap_eV": 2.01, "zero_point_energy_kJ_per_mol": 1.8, "entropy_at_298_K_J_per_mol_K": 257, "strongest_harmonic_infrared_bands_[cm⁻¹,km/mol]": [[293, 40]], "atoms_Å": "Ge 0.000 0.000 0.000; Br 1.809 -0.196 -1.442"}}, {"species": "Br", "name": "bromine atom", "formula": "Br", "smiles": "[Br]", "spin": "doublet", "⟨S²⟩_in_ωB97M-V": 0.752}], "run_times": ["search over shapes, conformers and spins, with the learned potential OrbMol-v2, 2 runs (2 to 3 atoms): 10 to 12 s each on 4 vCPUs (AMD EPYC).", "PBE0-D3(BJ) relaxations and vibrations, in the DFT code, 3 runs (1 to 3 atoms): 7 to 240 s each on 4 vCPUs (AMD EPYC, Intel Xeon).", "single points in four functionals, with PBE0's charges and bond orders, in the DFT code, 3 runs (1 to 3 atoms): 12 to 43 s each on 4 vCPUs (AMD EPYC, Intel Xeon).", "CCSD(T) in a triple-zeta basis, and MP2 in a quadruple-zeta one, in the DFT code (3 atoms): 8 s on 8 vCPUs (AMD EPYC).", "CCSD(T) in a triple-zeta basis, and MP2 in a quadruple-zeta one, in the DFT code, 2 runs (1 to 2 atoms): 4 to 17 s each on 4 vCPUs (AMD EPYC).", "PBE0-D3(BJ) single points of the two unrelaxed fragments, in the DFT code (2 atoms): 11 s on 4 vCPUs (AMD EPYC)."]}